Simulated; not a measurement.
{"formula": "C14H18N4O4S2", "space_group": "P-1", "property": "electric field gradients and quadrupole couplings", "method": {"name": "r²SCAN+rVV10", "program": "dft", "known_error": "In our tests on 74 crystals, 83 quadrupole couplings of various elements lay typically 10% from the measured ones, and within 25% four times in five, though small ones can be far off."}, "notes": ["The gradients are for atoms at rest. Vzz is the tensor's principal value of largest size. A coupling is the size of eQVzz/h, for the isotope's tabulated quadrupole moment Q (Stone, IAEA, INDC(NDS)-0833, 2021). A site's number counts its element's sites in the structure's order.", "Our tests had no ²H, and no ¹⁴N in a molecule. Where water or a CH₃, NH₃ or NH₄ group turns, a measured coupling is an average, and can be far smaller.", "The remaining notes are on the crystal's structure and ground state.", "In a crystal of molecules, the gap in r²SCAN+rVV10 was typically 35 to 45% narrower than by G₀W₀ in our tests."], "caution": "Some of these results are doubtful; see the notes after them.", "structure": {"cell": {"a": 6.162, "b": 7.798, "c": 9.449, "alpha": 80.3, "beta": 80.6, "gamma": 71.28}, "sites": [["C", "2i", 0.0211, 0.1655, 0.0214], ["C", "2i", 0.0584, 0.7681, 0.3381], ["C", "2i", 0.1873, 0.874, 0.9318], ["C", "2i", 0.2064, 0.0411, 0.9542], ["C", "2i", 0.3656, 0.5638, 0.8539], ["C", "2i", 0.3815, 0.7413, 0.8605], ["C", "2i", 0.4095, 0.8183, 0.4437], ["H", "2i", 0.0122, 0.0836, 0.6704], ["H", "2i", 0.0391, 0.2945, 0.0374], ["H", "2i", 0.0767, 0.2973, 0.6494], ["H", "2i", 0.1812, 0.7245, 0.2445], ["H", "2i", 0.1377, 0.3066, 0.2982], ["H", "2i", 0.3111, 0.9623, 0.4259], ["H", "2i", 0.3655, 0.0743, 0.918], ["H", "2i", 0.5145, 0.7722, 0.3447], ["H", "2i", 0.5161, 0.7892, 0.5312], ["O", "2i", 0.0437, 0.7842, 0.6177], ["O", "2i", 0.2657, 0.3599, 0.252], ["N", "2i", 0.3591, 0.4191, 0.8462], ["N", "2i", 0.4316, 0.2186, 0.1958], ["S", "2i", 0.208, 0.6909, 0.495]], "relaxed_in": "r²SCAN+rVV10", "starting_structure": "a measured one from the Crystallography Open Database"}, "values": {"sites": {"C1": {"Vzz_1e21_V_per_m2": 3.01, "asymmetry": 0.17}, "C2": {"Vzz_1e21_V_per_m2": 2.28, "asymmetry": 0.21}, "C3": {"Vzz_1e21_V_per_m2": 2.26, "asymmetry": 0.86}, "C4": {"Vzz_1e21_V_per_m2": 3.05, "asymmetry": 0.19}, "C5": {"Vzz_1e21_V_per_m2": -3.63, "asymmetry": 0.06}, "C6": {"Vzz_1e21_V_per_m2": -1.74, "asymmetry": 0.47}, "C7": {"Vzz_1e21_V_per_m2": 2.38, "asymmetry": 0.09}, "H1": {"Vzz_1e21_V_per_m2": 2.67, "asymmetry": 0.03, "isotope": "2H", "quadrupole_coupling_size_MHz": 0.184, "highest_NQR_line_MHz": 0.14}, "H2": {"Vzz_1e21_V_per_m2": 2.84, "asymmetry": 0.07, "isotope": "2H", "quadrupole_coupling_size_MHz": 0.196, "highest_NQR_line_MHz": 0.151}, "H3": {"Vzz_1e21_V_per_m2": 2.81, "asymmetry": 0.04, "isotope": "2H", "quadrupole_coupling_size_MHz": 0.194, "highest_NQR_line_MHz": 0.148}, "H4": {"Vzz_1e21_V_per_m2": 2.77, "asymmetry": 0.04, "isotope": "2H", "quadrupole_coupling_size_MHz": 0.191, "highest_NQR_line_MHz": 0.145}, "H5": {"Vzz_1e21_V_per_m2": 2.24, "asymmetry": 0.25, "isotope": "2H", "quadrupole_coupling_size_MHz": 0.155, "highest_NQR_line_MHz": 0.126}, "H6": {"Vzz_1e21_V_per_m2": 2.71, "asymmetry": 0.04, "isotope": "2H", "quadrupole_coupling_size_MHz": 0.187, "highest_NQR_line_MHz": 0.142}, "H7": {"Vzz_1e21_V_per_m2": 2.86, "asymmetry": 0.04, "isotope": "2H", "quadrupole_coupling_size_MHz": 0.198, "highest_NQR_line_MHz": 0.15}, "H8": {"Vzz_1e21_V_per_m2": 2.7, "asymmetry": 0.04, "isotope": "2H", "quadrupole_coupling_size_MHz": 0.187, "highest_NQR_line_MHz": 0.142}, "H9": {"Vzz_1e21_V_per_m2": 2.79, "asymmetry": 0.04, "isotope": "2H", "quadrupole_coupling_size_MHz": 0.193, "highest_NQR_line_MHz": 0.147}, "O1": {"Vzz_1e21_V_per_m2": 16.8, "asymmetry": 0.26, "isotope": "17O", "quadrupole_coupling_size_MHz": 10.4, "highest_NQR_line_MHz": 3.09}, "O2": {"Vzz_1e21_V_per_m2": 19.6, "asymmetry": 0.36, "isotope": "17O", "quadrupole_coupling_size_MHz": 12.2, "highest_NQR_line_MHz": 3.56}, "N1": {"Vzz_1e21_V_per_m2": -8.39, "asymmetry": 0.02, "Vzz_axis": "towards a neighbouring C", "isotope": "14N", "quadrupole_coupling_size_MHz": 4.14, "highest_NQR_line_MHz": 3.13}, "N2": {"Vzz_1e21_V_per_m2": -11.6, "asymmetry": 0.37, "Vzz_axis": "at 39° to its shortest bond (to C)", "isotope": "14N", "quadrupole_coupling_size_MHz": 5.72, "highest_NQR_line_MHz": 4.82}, "S": {"Vzz_1e21_V_per_m2": -20.0, "asymmetry": 0.41, "isotope": "33S", "quadrupole_coupling_size_MHz": 33.6, "highest_NQR_line_MHz": 17.2}}}, "ground_state": {"method": "r²SCAN+rVV10", "program": "dft", "energy_above_hull_meV_per_atom": 343, "magnetic_order": "none"}, "notes_on_the_results": {"notes": ["By Löwdin's projections, N1's p orbital along the axis of Vzz holds 1.49 electrons, and the two across it 1.10 each on average; N2's p orbital along the axis of Vzz holds 1.53 electrons, and the two across it 1.02 each on average. These counts move charge from anions to cations, so they compare only between sites with like neighbours, and to about 0.03 electron. In our tests such counts followed large changes of a gradient, but not always those of about 10%.", "Where the asymmetry is near 1, Vzz's sign and axis say little."]}, "run_times": {"this_property": ["r²SCAN+rVV10 single point with electric field gradients (42 atoms, 100 k-points): 22 s on 16 vCPUs (AMD EPYC).", "r²SCAN+rVV10 single point (42 atoms, 100 k-points): 24 s on 16 vCPUs (AMD EPYC).", "Together these used 12 vCPU-minutes."]}}